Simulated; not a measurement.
{"material": "amorphous Si₅₅B₂₃Al₂₂ oxynitride with 50% N", "nominal_atomic_percent": {"Al": 9.09, "B": 9.5, "N": 29.34, "O": 29.34, "Si": 22.73}, "how_its_cells_were_made": "The learned potential PET-MAD-S 1.6 cooled 6 melts of about 100 atoms (starting temperature 3900 to 4300 K) at 110 to 120 K/ps, with its pressure corrected to DFT's, to 45% of their starting temperature, and then to 300 K in a few ps. VASP, in r²SCAN+rVV10 without spin, then relaxed each glass's atoms and volume at 0 K. Springs kept the hot anions from pairing. So fast a quench leaves more disorder than a real glass has, and the composition may really crystallise or unmix.", "caution": "Some of these results are doubtful; see the notes after them.", "cells": 6, "density": {"method": "The volume that VASP's r²SCAN+rVV10 gave after the learned potential's quench.", "known_error": "It was 4% from the measured density (root mean square) in 45 oxide glasses and dense films.", "g_per_cm3": 2.7}, "thermal_conductivity": {"method": "Calculated by the harmonic theory of Allen and Feldman, in r²SCAN+rVV10 without spin, by our plane-wave PAW DFT code. That relaxed each cell's atoms again at its volume, to 0.003 eV/Å, and found its force constants by perturbation theory, at 500 eV and Γ. They were interpolated to 4×4×4 wavevectors, with the long-ranged forces of the Born charges. A mode's diffusivity sums its couplings to the others by the heat flux, and we gave that sum's delta function a Gaussian's standard deviation of 1.7 to 1.8 meV, which is four spacings of the lower half of the modes. The modes have Bose–Einstein statistics, and the structure is frozen at every temperature. Anharmonicity, the long free paths of sound waves, any electrons' heat and a film's interfaces are left out.", "known_error": "It usually reads low, and it failed its check on films. For about 55 bulk oxide glasses at room temperature, it gave a median 0.8 of the measured value, and 0.65 to 1.1 for eight in ten. About a quarter of those were measured as diffusivities, which we multiplied by our own heat capacities. For 19 oxide and nitride films the median was 0.8 too, but that range was 0.5 to 1.6, and it predicted the changes between one laboratory's films no better than assuming none. In–Zn and In–Ga–Zn oxides read 0.45 to 0.75, and no oxide of Hf or Zr could be checked. Other temperatures are nearly unchecked, and the cold values can be much lower still, as Si₃N₄'s was at 100 K.", "numerical_tests": "In tests on three to fourteen oxide cells each, other k-points, a higher cutoff or HSE06 moved the value at 300 K by under 2%. Twice the atoms moved Al₂O₃'s by 2%, and SiO₂'s by −1 ± 8%. VASP's force constants, with our own sum, agreed within 3% in two cells.", "cautions": ["Some of these results are doubtful; see the notes after them."], "at_300_k_w_per_m_k": 1.12, "its_standard_error_over_the_cells": 0.02, "by_cell_at_300_k_w_per_m_k": {"1": 1.12, "2": 1.11, "3": 1.07, "4": 1.05, "5": 1.21, "6": 1.14}, "thermal_diffusivity_at_300_k_mm2_per_s": 0.55, "by_temperature_w_per_m_k": {"100 K": 0.445, "150 K": 0.689, "200 K": 0.874, "250 K": 1.01, "300 K": 1.12, "400 K": 1.26, "500 K": 1.34, "600 K": 1.4}, "notes_on_the_results": {"cautions": ["In cell 5, halving or doubling the Gaussian changes the value at 100 K by 12%."]}}, "minimum_thermal_conductivity": {"method": "Cahill and Pohl's formula, for comparison, with the speeds of sound from Voigt's averages of VASP's r²SCAN+rVV10 elastic constants. For those a learned potential proposed how the ions follow a strain.", "known_error": "For about 75 oxides and nitrides, the value at 300 K was a median 1.0 times the measured one, and 0.7 to 1.6 for eight in ten. Such cells' Young's moduli average about a fifth under the measured ones, so the speeds are probably a tenth low.", "longitudinal_and_transverse_speeds_km_per_s": [8.19, 4.76], "at_300_k_w_per_m_k": 1.4, "at_high_temperature_w_per_m_k": 1.9}, "thermodynamics": {"method": "Our harmonic sums over the same r²SCAN+rVV10 modes of our DFT code, at constant volume.", "known_error": "They weren't checked against measurements. They leave out anharmonicity, expansion, the glass transition and the configurational entropy.", "heat_capacity_j_per_g_k": {"100 K": 0.211, "150 K": 0.372, "200 K": 0.518, "250 K": 0.644, "300 K": 0.751, "400 K": 0.913, "500 K": 1.02, "600 K": 1.1}, "vibrational_entropy_at_300_k_j_per_k_and_mole_of_atoms": 11.4, "zero_point_energy_mev_per_atom": 111.0}, "vibrations": {"method": "Our sums over the same harmonic r²SCAN+rVV10 modes and Allen–Feldman diffusivities of our DFT code, with the cells pooled. A participation ratio is 1 where all atoms share a mode's energy equally.", "known_error": "They weren't checked against measurements. In four cells of various glasses, VASP's wavenumbers agreed within about 5 cm⁻¹ (root mean square). So small a cell describes the lowest band poorly, and overstates a localised mode's participation ratio.", "columns": ["per cent of the modes", "their mean diffusivity in mm²/s", "per cent of the conductivity at 300 K", "their mean participation ratio at Γ", "per cent of the infrared intensity at Γ, by the Born charges of every cell"], "by_wavenumber_per_cm": {"0 to 100": [2.1, 1.37, 9.1, 0.32, 0.0], "100 to 200": [9.3, 0.791, 22.6, 0.45, 0.6], "200 to 300": [12.1, 0.667, 23.1, 0.45, 1.7], "300 to 400": [12.4, 0.565, 18.1, 0.47, 3.4], "400 to 500": [10.8, 0.456, 11.0, 0.45, 5.9], "500 to 600": [8.4, 0.396, 6.3, 0.4, 6.2], "600 to 700": [8.7, 0.307, 4.1, 0.33, 7.7], "700 to 800": [7.9, 0.239, 2.3, 0.31, 9.7], "800 to 900": [6.9, 0.199, 1.3, 0.22, 13.5], "900 to 1000": [6.2, 0.193, 0.9, 0.17, 14.2], "1000 to 1100": [6.0, 0.199, 0.7, 0.14, 13.1], "1100 to 1200": [3.9, 0.202, 0.3, 0.11, 7.4], "1200 to 1300": [2.1, 0.135, 0.1, 0.07, 5.3], "1300 to 1400": [1.3, 0.118, 0.0, 0.04, 3.8], "1400 to 1500": [0.9, 0.086, 0.0, 0.03, 3.7], "1500 to 1600": [0.6, 0.056, 0.0, 0.04, 1.6], "1700 to 1800": [0.1, 0.042, 0.0, 0.02, 0.3], "1800 to 1900": [0.2, 0.027, 0.0, 0.02, 1.0], "1900 to 2000": [0.1, 0.049, 0.0, 0.02, 0.7]}}, "dielectric_response": {"method": "Perturbation theory in r²SCAN+rVV10 by our DFT code, on a shifted 2×2×2 mesh, with the ions' part from the harmonic modes at Γ. One soft mode can dominate that part in a cell, so these are medians over every cell.", "known_error": "These weren't themselves checked against measurements. In 356 oxide cells both constants were a median 2% above those of a method in VASP, whose static constant erred by about 25% against measured oxides. That one was 1.6 to 1.8 times too high for five of nine films with much La or Zr, and only 0.4 to 0.6 of the four highest measured constants, those of Nb₂O₅, SrTa₂O₆, LaLuO₃ and a bismuth borate.", "electronic_dielectric_constant": 3.18, "static_dielectric_constant": 6.64, "mean_born_charges_e": {"Al": 2.82, "B": 2.07, "N": -2.19, "O": -1.85, "Si": 3.24}}, "notes_on_the_results": {"caution": ["In these cells, as last relaxed in r²SCAN+rVV10 by our DFT code, boron has only two neighbours within 2 Å at 7 of 57 sites. The learned potential's fast quench often leaves such atoms, which a real glass needn't have. In r²SCAN+rVV10, cells with them typically have a harmonic mode at 1,800 to 2,100 cm⁻¹, which cells without them lack."]}, "run_times": ["r²SCAN+rVV10 relaxation, perturbation theory with a field and Allen–Feldman sums in our DFT code, 6 runs (97 to 104 atoms): 291 to 387 s each on 16 vCPUs (AMD EPYC)."]}